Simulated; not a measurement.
{"formula": "Mg5Zn3", "space_group": "P6_3/mcm", "property": "electric field gradients and quadrupole couplings", "method": {"name": "r²SCAN", "program": "dft", "known_error": "In our tests on 74 crystals, 83 quadrupole couplings of various elements lay typically 10% from the measured ones, and within 25% four times in five, though small ones can be far off."}, "notes": ["The gradients are for atoms at rest. Vzz is the tensor's principal value of largest size. A coupling is the size of eQVzz/h, for the isotope's tabulated quadrupole moment Q (Stone, IAEA, INDC(NDS)-0833, 2021). A site's number counts its element's sites in the structure's order."], "caution": "Some of these results are doubtful; see the notes after them.", "structure": {"cell": {"a": 7.926, "c": 5.634}, "sites": [["Mg", "4d", "1/3", "2/3", 0], ["Mg", "6g", 0.2469, 0, 0.25], ["Zn", "6g", 0.6017, 0, 0.25]], "relaxed_in": "r²SCAN", "starting_structure": "a calculated one, made by putting other elements into a structure from the Materials Project or the Crystallography Open Database and relaxing it with the learned potential PET-OMat"}, "values": {"sites": {"Mg1": {"Vzz_1e21_V_per_m2": -0.64, "asymmetry": 0.0, "isotope": "25Mg", "quadrupole_coupling_size_MHz": 3.07, "highest_NQR_line_MHz": 0.921}, "Mg2": {"Vzz_1e21_V_per_m2": -1.11, "asymmetry": 0.54, "isotope": "25Mg", "quadrupole_coupling_size_MHz": 5.33, "highest_NQR_line_MHz": 1.52}, "Zn": {"Vzz_1e21_V_per_m2": 2.06, "asymmetry": 0.09, "Vzz_axis": "along c", "isotope": "67Zn", "quadrupole_coupling_size_MHz": 6.08, "highest_NQR_line_MHz": 1.82}}}, "ground_state": {"method": "r²SCAN", "program": "dft", "energy_above_hull_meV_per_atom": 31, "magnetic_order": "none"}, "notes_on_the_results": {"notes": ["At Mg1 and Mg2, a coarser mesh of k-points may change the gradient by up to a quarter, or by 0.04 × 10²¹ V/m² where it is small.", "The remaining notes are on the crystal's structure and ground state.", "Learned potentials relaxed some other structures of this formula and put them higher, and DFT didn't calculate them, so one may still be lower."]}, "run_times": {"this_property": ["r²SCAN single point with electric field gradients (16 atoms, 768 k-points): 14 s on 16 vCPUs (AMD EPYC).", "r²SCAN single point with electric field gradients (16 atoms, 441 k-points): 28 s on 4 vCPUs (AMD EPYC).", "Together these used 5.6 vCPU-minutes."]}}